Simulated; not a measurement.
{"formula": "Ca2ScCrO6", "space_group": "P2_1/c", "property": "lattice thermal conductivity", "of": {"temperature_K": 300}, "method": {"name": "harmonic phonons by finite displacements in r²SCAN+U", "program": "Our DFT code for the forces and phonopy 4.13 for the interpolation, with our own scripts for the force constants and sums", "known_error": "In our tests of r²SCAN, 11 of 136 crystals with a measured structure had an imaginary mode, and in 7 crystals whose lowest mode was at 20i to 73i cm⁻¹, VASP's lay within 9 cm⁻¹ of it."}, "notes": ["Wavevectors q are in the reciprocal axes of the conventional cell.", "The remaining notes are on the crystal's structure and ground state.", "r²SCAN+U can choose the wrong magnetic order, or give one to a crystal that really has none."], "caution": "Some of these results are doubtful; see the notes after them.", "values": {"conductivity_W_per_m_K": null}, "structure": {"cell": {"a": 5.346, "b": 5.494, "c": 9.327, "beta": 124.47}, "sites": [["Ca", "4e", 0.2599, 0.0494, 0.7512], ["Sc", "2a", 0, 0, 0], ["Cr", "2d", 0.5, 0, 0.5], ["O", "4e", 0.1816, 0.0241, 0.262], ["O", "4e", 0.2647, 0.6885, 0.0395], ["O", "4e", 0.3526, 0.216, 0.0448]], "relaxed_in": "r²SCAN+U (U = 1 eV on Cr)", "starting_structure": "a calculated one from the Alexandria database"}, "ground_state": {"method": "r²SCAN+U", "program": "our DFT code", "energy_above_hull_meV_per_atom": 84, "magnetic_order": "ferromagnetic"}, "notes_on_the_results": {"notes": ["No conductivity was calculated, since the Boltzmann equation needs every phonon to be real.", "With so small a gap the electrons are smeared by 0.15 eV, as a metal's are, which can put some of them across it.", "There are imaginary modes at 1 of the 8 wavevectors that were calculated. The lowest calculated mode is 101i cm⁻¹ at q = (1/2, 0, 0). It has 80% of its kinetic energy on O and 14% on Sc. O moves furthest. So the crystal would distort at 0 K, unless zero-point motion prevents it. Heat can make such a structure stable, which harmonic phonons can't show.", "The remaining notes are on the crystal's structure and ground state.", "The gap depends on the magnetic order: on the k-points of the final runs in r²SCAN+U, an order with opposed spins at +8.7 meV per Cr has a gap about 0.4 eV wider than the given order's.", "In our tests on oxides of tetravalent or pentavalent Cr, so narrow a gap in r²SCAN with a U was typically a quarter of HSE06's. So it may be several times too narrow, though the only one that we could set against measurement was too wide."]}, "run_times": {"this_property": ["Our DFT code, r²SCAN+U single point, 145 runs (spin-polarised): from 45 s (20 atoms, 192 k-points) to 6.4 min (40 atoms, 96 k-points) on 16 vCPUs, summing to 7.4 h.", "phonopy, phonon spectrum and thermal properties from given force constants (20 atoms): 2 s on 4 vCPUs (AMD EPYC).", "phonopy, phonon density of states from given force constants (20 atoms): 1 s on 4 vCPUs (AMD EPYC).", "Together these used 119 vCPU-hours."]}}